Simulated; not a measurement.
{"formula": "MnPO4", "space_group": "Pnma", "property": "pair of antisites", "of": {"defect": "O and P on each other's sites", "ends_as": "another defect, in which an exchanged atom lies far from the site that it was given", "charge": 0}, "method": {"name": "r²SCAN+U (U = 1.7 eV on Mn) supercell, relaxed in a fixed cell", "program": "dft", "known_error": "It wasn't checked against measurement; in our tests larger cells changed it by up to 0.52 eV, and may change it by more where the two atoms aren't neighbours or leave their sites."}, "notes": ["Two nearby atoms of unlike elements, from among O and P, were exchanged in an antiferromagnetic supercell of 96 atoms that repeats every 11.3 Å, and all atoms were relaxed in the fixed cell.", "Only the neutral defect was calculated, though in a crystal with a gap a charged one may cost less.", "An element's sites are numbered in the order in which the structure lists them.", "The remaining notes are on the crystal's structure and ground state.", "In our tests on oxides, the gap in r²SCAN with a U missed measured ones by 0.5 eV on average, and was about as often too wide as too narrow.", "r²SCAN+U can choose the wrong magnetic order, or give one to a crystal that really has none."], "caution": "Some of these results are doubtful; see the notes after them.", "values": {"energy_to_exchange_two_nearby_atoms_eV": 9.28}, "structure": {"cell": {"a": 9.681, "b": 5.941, "c": 4.812}, "sites": [["Mn", "4c", 0.2133, 0.25, 0.0839], ["P", "4c", 0.4023, 0.25, 0.6013], ["O", "4c", 0.0583, 0.25, 0.8505], ["O", "4c", 0.3773, 0.25, 0.2874], ["O", "8d", 0.1673, 0.5476, 0.2478]], "relaxed_in": "r²SCAN+U (U = 1.7 eV on Mn)", "starting_structure": "a calculated one from the Open Quantum Materials Database"}, "ground_state": {"method": "r²SCAN+U", "program": "dft", "energy_above_hull_meV_per_atom": 16, "magnetic_order": "antiferromagnetic"}, "notes_on_the_results": {"notes": ["The cheapest pair that stays exchanged is O2–P (3.70 Å), whose exchange takes 9.28 eV.", "The exchanged P ends 1.5 Å and the exchanged O ends 1.1 Å from the site that it was given, so the energy is that of what the swap turns into, and not of a plain pair of antisites. The distances that shorten by 0.4 Å or more, to under 3.6 Å, are 1 O–P from 3.05 to 1.52 Å, 1 O–P from 3.32 to 1.52 Å, 1 O–P from 2.89 to 1.59 Å, 1 Mn–O from 3.31 to 2.17 Å, 1 Mn–O from 3.98 to 2.20 Å, 1 Mn–O from 3.09 to 2.39 Å and 27 more, which may include new bonds. In all, 1 Mn, 4 O and 1 P move by 0.8 to 1.8 Å.", "It has a net moment of 2.00 μB. The crystal's gap in r²SCAN+U is 1.49 eV, and the swap leaves 3.0 electrons in it, about 0.5 eV above the valence band, and 1.0 electrons in it, about 1.1 eV above the valence band. Further filled levels lie up to about 0.2 eV above the valence band.", "With a U, electrons can settle in several states. Those beside the swap weren't fully searched, and no start moved an electron between atoms, so a lower state may have been missed.", "A learned potential (PET-OMat) gave DFT its first guesses. It also pushed the atoms around this pair to look for other minima, and the lowest that it reached in that way led DFT to the form that counts. Also relaxed: O2–P (3.70 Å) from its first guess, 0.20 eV higher; O1–P (3.54 Å), 7.96 eV higher; O3–P (3.54 Å), 9.10 eV higher. O3–P (1.55 Å), O1–P (1.53 Å), O2–P (1.53 Å) and O2–P (3.31 Å) don't count, since on relaxing one of the two atoms goes back to its own site. But the exchange of O2–P (3.31 Å) then leaves another defect, with an atom of O 1.2 Å from the nearest O site. That takes only about 6.8 eV, on the relaxation's k-points and with no further check, so the crystal may disorder more easily than its swap suggests. Further pairs were relaxed only with that potential, which puts O3–P (3.35 Å) and O1–P (3.23 Å) higher, though it can misrank them.", "The remaining notes are on the crystal's structure and ground state.", "The crystal lies 16 meV per atom above another structure of this formula, one built by analogy with a form of MnAsO₄, in space group P2_1/c."]}, "run_times": {"this_property": ["The learned potential PET-OMat, relaxations of a supercell with an antisite pair, 2 runs (96 atoms): 1.7 min (3 defect positions) and 2.9 min (6 defect positions) on 16 vCPUs.", "r²SCAN+U relaxation in a fixed cell, 10 runs (96 atoms, 4 k-points, spin-polarised): from 56 s (9 steps) to 4.9 min (37 steps) on 16 vCPUs, summing to 30 min.", "r²SCAN+U single point, 7 runs (96 atoms, spin-polarised): from 27 s (4 k-points) to 2.4 min (16 k-points) on 16 vCPUs (Intel Xeon), summing to 8.3 min.", "r²SCAN+U single point, 2 runs (24 atoms, spin-polarised): 24 s (16 k-points) and 49 s (64 k-points) on 4 vCPUs (Intel Xeon).", "Together these used 12 vCPU-hours.", "Its runs, timed or not, include those on the perfect crystal."]}}